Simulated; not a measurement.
{"formula": "Sc4CTe2Se", "space_group": "P2/m", "property": "optical response and colour of a metal", "method": {"name": "r²SCAN", "program": "dft", "known_error": "In our tests on 21 metals, its reflectance near 633 nm missed the measured one by 4 percentage points in the median, but by 19 to 28 in copper, TiN and AuAl₂, and in an earlier test by 38 in VN."}, "notes": ["The spectrum is that of independent particles, without local fields or spin–orbit coupling. The free electrons' damping isn't calculated, but taken as 0.1 eV. The transitions between bands are smeared by 0.1 eV, and their lifetimes, which would smooth peaks and dips, are left out.", "A reflectance is a flat surface's at normal incidence, and the colour is that of its mirror reflection in daylight. They and ε are means over polarisations. The film is free-standing and has that mean ε, and the sunlight is AM1.5G. The sphere is far smaller than the wavelength, and a value for a range is a mean over photon energy. The dip is the lowest clear local minimum from 390 to 750 nm, and its place is only rough.", "The lowest plasmon is taken as the first energy at which ε₁ rises through zero with an ε₂ under 2, or under 5 if that zero is sharp. The strongest peak of energy loss can lie far higher. Over 8 eV ε₁ often grazes zero, so the plasmon can be many eV wide, and another zero could have counted. Its energy hasn't been tested against measurement."], "values": {"unscreened_plasma_energy_of_free_electrons_eV": 2.45, "least_unscreened_plasma_energy_over_polarisations_eV": 1.72, "polarisation_of_plasmon_and_onset": "in the direction in which the crystal conducts best", "lowest_plasmon_eV": 17.47, "interband_onset_eV": null, "reflectance_percent": {"450 nm": 32, "550 nm": 31, "633 nm": 29, "650 nm": 29}, "permittivity_at_633_nm": {"ε1": 7.1, "ε2": 6.6}, "dip_in_reflectance": {"wavelength_nm": 640, "reflectance_percent": 29}, "interband_ε2": {"0.5 eV": 22, "0.75 eV": 12, "1 eV": 12, "1.25 eV": 10, "1.5 eV": 9.2, "2 eV": 6.5, "3 eV": 8.6, "5 eV": 9.6}, "colour_CIELAB": {"L*": 63, "a*": -1, "b*": -2, "C*": 2}, "sunlight_absorbed_by_an_opaque_piece_percent": 63, "daylight_through_a_10_nm_film_percent": 47, "width_of_hyperbolic_range_eV": 0.0, "absorption_of_a_small_sphere_in_water_um2_per_um3": {"400 to 700 nm": 11, "700 to 1350 nm": 8.1}, "mean_interband_ε2_from_800_to_2500_nm": 12}, "structure": {"cell": {"a": 6.697, "b": 3.771, "c": 6.918, "beta": 108.47}, "sites": [["Sc", "2m", 0.2224, 0, 0.8052], ["Sc", "2n", 0.1982, 0.5, 0.1895], ["C", "1a", 0, 0, 0], ["Te", "1f", 0, 0.5, 0.5], ["Te", "1g", 0.5, 0, 0.5], ["Se", "1e", 0.5, 0.5, 0]], "relaxed_in": "r²SCAN", "starting_structure": "a calculated one from the Alexandria database"}, "ground_state": {"method": "r²SCAN", "program": "dft", "energy_above_hull_meV_per_atom": 53, "magnetic_order": "none"}, "notes_on_the_results": {"notes": ["The free electrons' plasma energy is 2.45 eV (2.8 along b, 2.6 perpendicular to the bc plane and 1.7 along c). The plasmon is given for light polarised in the direction in which the crystal conducts best. That polarisation's ε₁ first rises through zero at 0.78 eV, but with an ε₂ of 18 that is too damped to count as a plasmon. The lowest zero that is sharp, or has little loss, is the plasmon at 17.47 eV.", "Up to 8 eV, the mean ε₂ of the transitions between bands has local peaks of 23 at 0.5 eV and 11 at 4.1 eV. For light polarised in the direction in which the crystal conducts best, the ε₂ of the transitions between bands is already over 1 at 0.3 eV, the lowest energy that is looked at, so no onset is given. A clear window, in which it stays under 1 just above the plasmon, is looked for only where the plasmon lies under 5 eV.", "At 633 nm, by axis, ε is 3.9 + 5.2i along b, 6.6 + 6.3i nearly perpendicular to the bc plane and 11 + 8.3i at 4° from c. Depending on the polarisation, the reflectance runs from 25 to 35%, a contrast of 11 points by the unrounded values.", "Between 0.5 and 5 eV, a small sphere of it in water absorbs with its most prominent peak at 1.67 eV, where its cross-section for each volume is 12 μm² per μm³ and ε is 0.64 + 6.7i for the polarisation that absorbs most. By 5 eV that cross-section has risen further, to 45. The sphere's plasmon needs ε₁ near −3.5 and a small ε₂.", "From 5.51 eV to 7.71 eV, ε₁ is negative for one polarisation and positive for another, and that is the widest of several such stretches. But to count as hyperbolic it has to be larger in size than ε₂ in both, and no such range is 0.05 eV wide. Within that stretch it comes nearest at 6.16 eV, where ε is −0.90 + 7.2i along c and 0.89 + 6.9i perpendicular to the bc plane."]}, "run_times": {"this_property": ["r²SCAN single point with independent-particle optics (8 atoms, 384 k-points, 192-point k-mesh for the optics, 117 bands, k·p interpolation between the k-points): 1.8 min on 4 vCPUs (AMD EPYC)."]}}